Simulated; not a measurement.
{"series": "Ions by the loss of L from Mo(CO)5L (L neutral), in the gas", "what_changes": "the ligand L", "about": "These values are gathered from the members' own records, and the series may have further members that aren't given here. A pair of members is compared in the methods that have both. The methods disagree on it if two put it in opposite orders, each by more than any stated margin, and it's otherwise too close to tell if one is within that margin. Signs are counted likewise. A percentage is null where the mean size is within the margin. Agreement between methods doesn't show that they're right.", "quantities": [{"quantity": "the threshold at 0 K of dissociative ionisation, in eV", "methods_and_checks": ["A threshold is the least energy that an electron has to bring for the parts at rest, with no barrier or resonance calculated, and a negative one means that the step gives out energy. Single points in PySCF, in a triple-zeta basis with diffuse functions (quadruple zeta for CCSD(T)), on ωB97X-D3(BJ) structures, with a shared spin–orbit shift and, unless the value is vertical, zero-point energy. A member may never have been made. Each ion has the lowest form that any start reached. Other isomers weren't searched for, and may lie lower. The check that follows covers only the members that are marked as within it. On 16 measured thresholds of dissociative ionisation (of halomethanes, three hydrides and three carbonyls), ωB97M-V is off by a mean of 0.25 eV (2.1%), which passes the limit of 3% that was set beforehand, as do its trends."], "members": [{"member": "e⁻ + Mo(C2H4)(CO)5 → Mo(CO)5⁺ + C2H4 + 2 e⁻ (L = C2H4, ethylene)", "note": "ωB97M-V lies 0.45 eV outside the other functionals' range for this value, so the main value is unsure. In smaller compounds of transition metals where it did so, CCSD(T) usually lay towards the others.", "ωB97M-V": 9.04, "PBE0-D3(BJ)": 9.49, "r²SCAN-D4": 9.68, "B2GP-PLYP-D3(BJ)": 9.66}, {"member": "e⁻ + Mo(vtms)(CO)5 → Mo(CO)5⁺ + SiMe3(vinyl) + 2 e⁻ (L = vtms, vinyltrimethylsilane)", "note": "ωB97M-V lies 0.43 eV outside the other functionals' range for this value, so the main value is unsure. In smaller compounds of transition metals where it did so, CCSD(T) usually lay towards the others.", "ωB97M-V": 9.11, "PBE0-D3(BJ)": 9.55, "r²SCAN-D4": 9.73, "B2GP-PLYP-D3(BJ)": 9.8}, {"member": "e⁻ + Mo(C2Me2)(CO)5 → Mo(CO)5⁺ + MeC≡CMe + 2 e⁻ (L = C2Me2, 2-butyne)", "note": "ωB97M-V lies 0.45 eV outside the other functionals' range for this value, so the main value is unsure. In smaller compounds of transition metals where it did so, CCSD(T) usually lay towards the others.", "ωB97M-V": 8.95, "PBE0-D3(BJ)": 9.4, "r²SCAN-D4": 9.62, "B2GP-PLYP-D3(BJ)": 9.62}, {"member": "e⁻ + Mo(CO)6 → Mo(CO)5⁺ + CO + 2 e⁻ (L = CO, carbonyl)", "note": "ωB97M-V lies 0.61 eV outside the other functionals' range for this value, so the main value is unsure. In smaller compounds of transition metals where it did so, CCSD(T) usually lay towards the others.", "ωB97M-V": 9.43, "PBE0-D3(BJ)": 10.04, "r²SCAN-D4": 10.24, "B2GP-PLYP-D3(BJ)": 10.17}, {"member": "e⁻ + Mo(CO)5(N2) → Mo(CO)5⁺ + N2 + 2 e⁻ (L = N2, dinitrogen)", "note": "ωB97M-V lies 0.55 eV outside the other functionals' range for this value, so the main value is unsure. In smaller compounds of transition metals where it did so, CCSD(T) usually lay towards the others.", "ωB97M-V": 8.62, "PBE0-D3(BJ)": 9.18, "r²SCAN-D4": 9.41, "B2GP-PLYP-D3(BJ)": 9.35}, {"member": "e⁻ + Mo(CO)5(CNMe) → Mo(CO)5⁺ + CNMe + 2 e⁻ (L = CNMe, methyl isocyanide)", "note": "ωB97M-V lies 0.61 eV outside the other functionals' range for this value, so the main value is unsure. In smaller compounds of transition metals where it did so, CCSD(T) usually lay towards the others.", "ωB97M-V": 9.62, "PBE0-D3(BJ)": 10.23, "r²SCAN-D4": 10.41, "B2GP-PLYP-D3(BJ)": 10.41}, {"member": "e⁻ + Mo(CO)5(PF3) → Mo(CO)5⁺ + PF3 + 2 e⁻ (L = PF3, trifluorophosphine)", "note": "ωB97M-V lies 0.50 eV outside the other functionals' range for this value, so the main value is unsure. In smaller compounds of transition metals where it did so, CCSD(T) usually lay towards the others.", "ωB97M-V": 9.45, "PBE0-D3(BJ)": 9.95, "r²SCAN-D4": 10.08, "B2GP-PLYP-D3(BJ)": 10.19}, {"member": "e⁻ + Mo(CO)5(PH3) → Mo(CO)5⁺ + PH3 + 2 e⁻ (L = PH3, phosphine)", "note": "ωB97M-V lies 0.56 eV outside the other functionals' range for this value, so the main value is unsure. In smaller compounds of transition metals where it did so, CCSD(T) usually lay towards the others.", "ωB97M-V": 9.22, "PBE0-D3(BJ)": 9.78, "r²SCAN-D4": 9.88, "B2GP-PLYP-D3(BJ)": 10.04}, {"member": "e⁻ + Mo(CO)5(PMe3) → Mo(CO)5⁺ + PMe3 + 2 e⁻ (L = PMe3, trimethylphosphine)", "note": "ωB97M-V lies 0.59 eV outside the other functionals' range for this value, so the main value is unsure. In smaller compounds of transition metals where it did so, CCSD(T) usually lay towards the others.", "ωB97M-V": 9.79, "PBE0-D3(BJ)": 10.37, "r²SCAN-D4": 10.47, "B2GP-PLYP-D3(BJ)": 10.66}, {"member": "e⁻ + Mo(CO)5(NMe3) → Mo(CO)5⁺ + NMe3 + 2 e⁻ (L = NMe3, trimethylamine)", "note": "ωB97M-V lies 0.45 eV outside the other functionals' range for this value, so the main value is unsure. In smaller compounds of transition metals where it did so, CCSD(T) usually lay towards the others.", "ωB97M-V": 9.15, "PBE0-D3(BJ)": 9.6, "r²SCAN-D4": 9.81, "B2GP-PLYP-D3(BJ)": 9.93}, {"member": "e⁻ + Mo(CO)5(py) → Mo(CO)5⁺ + pyridine + 2 e⁻ (L = py, pyridine)", "note": "ωB97M-V lies 0.51 eV outside the other functionals' range for this value, so the main value is unsure. In smaller compounds of transition metals where it did so, CCSD(T) usually lay towards the others.", "ωB97M-V": 9.2, "PBE0-D3(BJ)": 9.71, "r²SCAN-D4": 9.94, "B2GP-PLYP-D3(BJ)": 10.0}, {"member": "e⁻ + Mo(CO)5(OH2) → Mo(CO)5⁺ + H2O + 2 e⁻ (L = OH2, aqua)", "note": "ωB97M-V lies 0.45 eV outside the other functionals' range for this value, so the main value is unsure. In smaller compounds of transition metals where it did so, CCSD(T) usually lay towards the others.", "ωB97M-V": 8.6, "PBE0-D3(BJ)": 9.05, "r²SCAN-D4": 9.31, "B2GP-PLYP-D3(BJ)": 9.24}, {"member": "e⁻ + Mo(CO)5(thf) → Mo(CO)5⁺ + THF + 2 e⁻ (L = thf, tetrahydrofuran)", "note": "ωB97M-V lies 0.45 eV outside the other functionals' range for this value, so the main value is unsure. In smaller compounds of transition metals where it did so, CCSD(T) usually lay towards the others.", "ωB97M-V": 8.93, "PBE0-D3(BJ)": 9.38, "r²SCAN-D4": 9.62, "B2GP-PLYP-D3(BJ)": 9.66}, {"member": "e⁻ + Mo(CO)5(SMe2) → Mo(CO)5⁺ + Me2S + 2 e⁻ (L = SMe2, dimethyl sulfide)", "note": "ωB97M-V lies 0.54 eV outside the other functionals' range for this value, so the main value is unsure. In smaller compounds of transition metals where it did so, CCSD(T) usually lay towards the others.", "ωB97M-V": 9.18, "PBE0-D3(BJ)": 9.72, "r²SCAN-D4": 9.87, "B2GP-PLYP-D3(BJ)": 10.0}], "agreement": {"margin": 0.05, "all methods": {"on_each_member's_sign": {"agree": 14, "disagree": 0}, "on_each_pair's_order": {"agree": 79, "disagree": 1, "too_close_to_tell": 11}}, "PBE0-D3(BJ) against ωB97M-V": {"on_each_member's_sign": {"agree": 14, "disagree": 0}, "on_each_pair's_order": {"agree": 82, "disagree": 0, "too_close_to_tell": 9}, "mean_difference": 0.511, "mean_absolute_difference_as_percent_of_the_mean_size": 5.6, "mean_absolute_difference_in_changes_between_members_as_percent_of_their_mean_size": 18.9}, "r²SCAN-D4 against ωB97M-V": {"on_each_member's_sign": {"agree": 14, "disagree": 0}, "on_each_pair's_order": {"agree": 81, "disagree": 0, "too_close_to_tell": 10}, "mean_difference": 0.699, "mean_absolute_difference_as_percent_of_the_mean_size": 7.6, "mean_absolute_difference_in_changes_between_members_as_percent_of_their_mean_size": 18.1}, "B2GP-PLYP-D3(BJ) against ωB97M-V": {"on_each_member's_sign": {"agree": 14, "disagree": 0}, "on_each_pair's_order": {"agree": 80, "disagree": 0, "too_close_to_tell": 11}, "mean_difference": 0.746, "mean_absolute_difference_as_percent_of_the_mean_size": 8.1, "mean_absolute_difference_in_changes_between_members_as_percent_of_their_mean_size": 21.8}}}, {"quantity": "the threshold at 0 K of dissociative attachment, with the electron on what remains, in eV", "methods_and_checks": ["A threshold is the least energy that an electron has to bring for the parts at rest, with no barrier or resonance calculated, and a negative one means that the step gives out energy. Single points in PySCF, in a triple-zeta basis with diffuse functions (quadruple zeta for CCSD(T)), on ωB97X-D3(BJ) structures, with a shared spin–orbit shift and, unless the value is vertical, zero-point energy. A member may never have been made. Each ion has the lowest form that any start reached. Other isomers weren't searched for, and may lie lower. Thresholds of attachment aren't checked against measurements."], "members": [{"member": "e⁻ + Mo(C2H4)(CO)5 → Mo(CO)5⁻ + C2H4 (L = C2H4, ethylene)", "ωB97M-V": -0.59, "PBE0-D3(BJ)": -0.81, "r²SCAN-D4": -0.95, "B2GP-PLYP-D3(BJ)": -0.71}, {"member": "e⁻ + Mo(vtms)(CO)5 → Mo(CO)5⁻ + SiMe3(vinyl) (L = vtms, vinyltrimethylsilane)", "ωB97M-V": -0.51, "PBE0-D3(BJ)": -0.76, "r²SCAN-D4": -0.9, "B2GP-PLYP-D3(BJ)": -0.57}, {"member": "e⁻ + Mo(C2Me2)(CO)5 → Mo(CO)5⁻ + MeC≡CMe (L = C2Me2, 2-butyne)", "ωB97M-V": -0.68, "PBE0-D3(BJ)": -0.9, "r²SCAN-D4": -1.01, "B2GP-PLYP-D3(BJ)": -0.74}, {"member": "e⁻ + Mo(CO)6 → Mo(CO)5⁻ + CO (L = CO, carbonyl)", "ωB97M-V": -0.2, "PBE0-D3(BJ)": -0.27, "r²SCAN-D4": -0.39, "B2GP-PLYP-D3(BJ)": -0.19}, {"member": "e⁻ + Mo(CO)5(N2) → Mo(CO)5⁻ + N2 (L = N2, dinitrogen)", "ωB97M-V": -1.0, "PBE0-D3(BJ)": -1.13, "r²SCAN-D4": -1.22, "B2GP-PLYP-D3(BJ)": -1.02}, {"member": "e⁻ + Mo(CO)5(CNMe) → Mo(CO)5⁻ + CNMe (L = CNMe, methyl isocyanide)", "ωB97M-V": -0.01, "PBE0-D3(BJ)": -0.07, "r²SCAN-D4": -0.22, "B2GP-PLYP-D3(BJ)": 0.05}, {"member": "e⁻ + Mo(CO)5(PF3) → Mo(CO)5⁻ + PF3 (L = PF3, trifluorophosphine)", "ωB97M-V": -0.18, "PBE0-D3(BJ)": -0.35, "r²SCAN-D4": -0.55, "B2GP-PLYP-D3(BJ)": -0.18}, {"member": "e⁻ + Mo(CO)5(PH3) → Mo(CO)5⁻ + PH3 (L = PH3, phosphine)", "ωB97M-V": -0.4, "PBE0-D3(BJ)": -0.52, "r²SCAN-D4": -0.75, "B2GP-PLYP-D3(BJ)": -0.33}, {"member": "e⁻ + Mo(CO)5(PMe3) → Mo(CO)5⁻ + PMe3 (L = PMe3, trimethylphosphine)", "ωB97M-V": 0.16, "PBE0-D3(BJ)": 0.07, "r²SCAN-D4": -0.16, "B2GP-PLYP-D3(BJ)": 0.3}, {"member": "e⁻ + Mo(CO)5(NMe3) → Mo(CO)5⁻ + NMe3 (L = NMe3, trimethylamine)", "ωB97M-V": -0.48, "PBE0-D3(BJ)": -0.7, "r²SCAN-D4": -0.82, "B2GP-PLYP-D3(BJ)": -0.44}, {"member": "e⁻ + Mo(CO)5(py) → Mo(CO)5⁻ + pyridine (L = py, pyridine)", "ωB97M-V": -0.43, "PBE0-D3(BJ)": -0.59, "r²SCAN-D4": -0.7, "B2GP-PLYP-D3(BJ)": -0.36}, {"member": "e⁻ + Mo(CO)5(OH2) → Mo(CO)5⁻ + H2O (L = OH2, aqua)", "ωB97M-V": -1.02, "PBE0-D3(BJ)": -1.25, "r²SCAN-D4": -1.32, "B2GP-PLYP-D3(BJ)": -1.13}, {"member": "e⁻ + Mo(CO)5(thf) → Mo(CO)5⁻ + THF (L = thf, tetrahydrofuran)", "ωB97M-V": -0.7, "PBE0-D3(BJ)": -0.93, "r²SCAN-D4": -1.01, "B2GP-PLYP-D3(BJ)": -0.7}, {"member": "e⁻ + Mo(CO)5(SMe2) → Mo(CO)5⁻ + Me2S (L = SMe2, dimethyl sulfide)", "ωB97M-V": -0.44, "PBE0-D3(BJ)": -0.58, "r²SCAN-D4": -0.76, "B2GP-PLYP-D3(BJ)": -0.37}], "agreement": {"margin": 0.05, "all methods": {"on_each_member's_sign": {"agree": 12, "disagree": 1, "too_close_to_tell": 1}, "on_each_pair's_order": {"agree": 79, "disagree": 0, "too_close_to_tell": 12}}, "PBE0-D3(BJ) against ωB97M-V": {"on_each_member's_sign": {"agree": 13, "disagree": 0, "too_close_to_tell": 1}, "on_each_pair's_order": {"agree": 81, "disagree": 0, "too_close_to_tell": 10}, "mean_difference": -0.165, "mean_absolute_difference_as_percent_of_the_mean_size": 34.0, "mean_absolute_difference_in_changes_between_members_as_percent_of_their_mean_size": 19.4}, "r²SCAN-D4 against ωB97M-V": {"on_each_member's_sign": {"agree": 12, "disagree": 1, "too_close_to_tell": 1}, "on_each_pair's_order": {"agree": 81, "disagree": 0, "too_close_to_tell": 10}, "mean_difference": -0.306, "mean_absolute_difference_as_percent_of_the_mean_size": 62.9, "mean_absolute_difference_in_changes_between_members_as_percent_of_their_mean_size": 18.1}, "B2GP-PLYP-D3(BJ) against ωB97M-V": {"on_each_member's_sign": {"agree": 13, "disagree": 0, "too_close_to_tell": 1}, "on_each_pair's_order": {"agree": 80, "disagree": 0, "too_close_to_tell": 11}, "mean_difference": 0.00643, "mean_absolute_difference_as_percent_of_the_mean_size": 12.2, "mean_absolute_difference_in_changes_between_members_as_percent_of_their_mean_size": 22.5}}}, {"quantity": "the threshold at 0 K of dissociative attachment, with the electron on what is lost, in eV", "methods_and_checks": ["A threshold is the least energy that an electron has to bring for the parts at rest, with no barrier or resonance calculated, and a negative one means that the step gives out energy. Single points in PySCF, in a triple-zeta basis with diffuse functions (quadruple zeta for CCSD(T)), on ωB97X-D3(BJ) structures, with a shared spin–orbit shift and, unless the value is vertical, zero-point energy. A member may never have been made. Each ion has the lowest form that any start reached. Other isomers weren't searched for, and may lie lower. Thresholds of attachment aren't checked against measurements."], "members": [{"member": "e⁻ + Mo(CO)5(CNMe) → Mo(CO)5 + CNMe⁻ (as loosely held pieces) (L = CNMe, methyl isocyanide)", "note": "CNMe⁻ has 1 stretched or broken N–C bond (3.40 Å). Without the long bond, its pieces are CN (Hirshfeld charge -0.92) and CH3 (Hirshfeld charge -0.08). So this value isn't comparable with an intact ion's.", "ωB97M-V": 2.0, "PBE0-D3(BJ)": 2.25, "r²SCAN-D4": 2.01, "B2GP-PLYP-D3(BJ)": 2.18}, {"member": "e⁻ + Mo(CO)5(PF3) → Mo(CO)5 + PF3⁻ (L = PF3, trifluorophosphine)", "ωB97M-V": 1.96, "PBE0-D3(BJ)": 1.86, "r²SCAN-D4": 1.76, "B2GP-PLYP-D3(BJ)": 2.12}], "agreement": {"margin": 0.05, "all methods": {"on_each_member's_sign": {"agree": 2, "disagree": 0}, "on_each_pair's_order": {"agree": 0, "disagree": 0, "too_close_to_tell": 1}}, "PBE0-D3(BJ) against ωB97M-V": {"on_each_member's_sign": {"agree": 2, "disagree": 0}, "on_each_pair's_order": {"agree": 0, "disagree": 0, "too_close_to_tell": 1}, "mean_difference": 0.075, "mean_absolute_difference_as_percent_of_the_mean_size": 8.8, "mean_absolute_difference_in_changes_between_members_as_percent_of_their_mean_size": null}, "r²SCAN-D4 against ωB97M-V": {"on_each_member's_sign": {"agree": 2, "disagree": 0}, "on_each_pair's_order": {"agree": 0, "disagree": 0, "too_close_to_tell": 1}, "mean_difference": -0.095, "mean_absolute_difference_as_percent_of_the_mean_size": 5.3, "mean_absolute_difference_in_changes_between_members_as_percent_of_their_mean_size": null}, "B2GP-PLYP-D3(BJ) against ωB97M-V": {"on_each_member's_sign": {"agree": 2, "disagree": 0}, "on_each_pair's_order": {"agree": 0, "disagree": 0, "too_close_to_tell": 1}, "mean_difference": 0.17, "mean_absolute_difference_as_percent_of_the_mean_size": 8.6, "mean_absolute_difference_in_changes_between_members_as_percent_of_their_mean_size": null}}}]}